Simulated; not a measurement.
{"step": "Rh(CH2CHCH2)3* → Rh(CH2CHCH2)2(CH2CHCH)* + H*", "covered_by": "CH2CHCH2*, 4 in the cell, or 2.2 a nm²", "face": "Rh(211)", "about": "Part of a network of reactions for the thermal atomic layer deposition of Rh on itself. The slab was cut from the crystal at rev-vdW-DF2's lattice (a = 3.811 Å), and is 8.4 Å thick, with its lowest 50% of atoms held. It has (111) terraces three atoms wide, between (100) steps. In rev-vdW-DF2's tests of this slab with Cl, CO and an adatom, a finer k-mesh than the energies' moved an energy of adsorption by up to 0.02 eV (1.3%), a wider cell (where the site was the same) by 0.006 eV (0.4%), and more held layers by 0.03 eV (1.7%), where the percentages are of those energies' mean size. The clean slab has no moment in rev-vdW-DF2, but r²SCAN+rVV10 has a magnetic state that is 2 meV an atom lower, which isn't used.", "method": "Plane-wave PAW DFT in our DFT code. rev-vdW-DF2 made the structures and vibrations, from starts that learned potentials proposed, and r²SCAN+rVV10, optB88-vdW and RPBE are single points on those structures. optB88-vdW is close kin to rev-vdW-DF2, so their agreement shows little. RPBE has no dispersion, so it binds large fragments too weakly, to the slab and to each other. A star marks what is adsorbed. Energies are electronic, with no zero-point energy unless they say so. PET-MAD ran with D3 dispersion. The slab is Rh120, with its lowest 60 atoms held, in a cell of 1.78 nm² by 25 Å, with a dipole correction. Its k-mesh is 2×2 shifted for structures and 2×2 shifted for energies, which are extrapolated from a Gaussian smearing of 0.2 eV. Each energy had a search for lower electronic states. rev-vdW-DF2's also tested for a magnet, and the other methods have spin only where it found one. In a bond or a structure the slab's atoms are marked (s) and the layer's (l), and z is from the slab's highest atom under the layer alone. Atoms count as bonded within 1.22 times the sum of their covalent radii plus 0.1 Å, and hollows of different stacking aren't told apart. Wavenumbers are with the slab held still, so by the reduced mass the stretch of a bond to one of its atoms is too low, by up to about half where that atom is much the lighter. The layer is held still too, so the stretch of a heavy atom's bond to one of its light atoms can be several times too low. The layer's copies are spectators, and whatever the equation names is added to them. Every structure has that same count, which stay whole on the slab but are arranged anew, and its energy is taken against the layer alone, as its own search arranged it, which needn't be the lowest way. What is added can squeeze the spectators into the rest of a small cell, which can cost more than on a wide face at this coverage. Only a metal atom that is added, bare or in a complex, may bond to spectators, and not if one of its ligands is their like. Any other bond to one counts as another species, and so as another step. Whether such a layer would form, or last at a process's temperature, isn't tested here. Each reactant and product is at its lowest found, in a cell of its own with the whole layer. But Rh(CH2CHCH2)3* was sought by landing the free molecule, so a lower form may lie behind a barrier. A path may pass through such a form, and the values still count from the given one.", "the_layer_alone_in_rev-vdW-DF2": {"copies_by_their_bonds": {"C to 1 Rh (×3)": 4}}, "search": "The learned potential PET-MAD began 18 scans and 40 guesses with the bonds half made, tried tops in 64 further arrangements of the spectators, and refined the lowest. DFT tried 3 of its lowest paths, and a lower one may exist. Moves between sites, of the spectators too, are taken to be faster than the step.", "known_errors": ["Against 15 barriers of small molecules on Ru, Rh, Ir and NiAl, derived from measurements (three are those of functionals that match molecular beams, one of them RPBE), the mean absolute error was 0.41 eV (46% of the mean size) in rev-vdW-DF2, 0.50 (55%) in r²SCAN+rVV10, 0.35 (39%) in optB88-vdW and 0.16 (18%) in RPBE. On average rev-vdW-DF2 put the 7 from the gas 0.56 eV (77%) too low, the 5 splittings on the surface 0.29 eV (31%) too low and the 3 recombinations 0.28 eV (22%) too high. In rev-vdW-DF2, 29 differences between them of over 0.2 eV (0.87 on average) were 58% off, and 86% had the right sign. So rev-vdW-DF2 missed our pass mark (0.2 eV and 25%, with differences under 50% off and 85% right in sign). RPBE met it. Trends between faces are barely tested. No measured case had a halogen, a precursor or a large ligand, or was on Mo or a silicide.", "In all 26 whole reactions that were checked against tabulated enthalpies (of metal halides, carbonyls and RuO₄), all four methods put the way from the gaseous precursor to the film too far uphill, by a mean 1.6 to 1.9 eV a molecule (47% to 57% of the mean size). Their spread doesn't show this error, and how it's shared among the steps is unknown.", "That check is of clean faces. Among spectators only two values were checked, water's binding among O on Ru and CO's barrier to burning among O on Rh (with 0.44 of a layer, against the measured 0.5), and the mean absolute error was 0.18 eV (20% of the mean size) in rev-vdW-DF2, 0.33 (37%) in r²SCAN+rVV10, 0.18 (21%) in optB88-vdW and 0.27 (30%) in RPBE. These are too few for a pass.", "A lower arrangement may exist. A fragment that is no step's reactant has seldom had such a start.", "Of 161 random states and tops on covered faces, a search twice as long from another seed found one lower by over 0.1 eV for 29 (18%), by 1.12 eV at most, and only a higher one for 25. It found one for 1 of the 2 that had none.", "In 14 random cases with no spin in the narrower cells, VASP's r²SCAN+rVV10 gave the saddles' heights over their two ends within 0.008 eV of this program's on average (1.0% of their mean size), and 0.04 eV at worst."], "outcome": "The top is a saddle that was converged on DFT's forces, with a negative curvature along its mode. DFT relaxations from its two sides gave the structures before and after it. Those could stop at 0.05 eV/Å, so either may be a shelf and no true minimum.", "top_above_the_reactants_eV": {"covered": {"rev-vdW-DF2": 0.29, "r²SCAN+rVV10": 0.35, "optB88-vdW": 0.29, "RPBE": 0.17, "range": "0.18 eV, 65% of their mean size (0.06 eV without RPBE)"}, "clean": {"rev-vdW-DF2": 0.48, "r²SCAN+rVV10": 0.53, "optB88-vdW": 0.54, "RPBE": 0.63}}, "top_above_the_free_molecule_eV": {"covered": {"rev-vdW-DF2": -1.86, "r²SCAN+rVV10": -2.44, "optB88-vdW": -1.74, "RPBE": 1.95, "range": "4.39 eV, 220% of their mean size (0.70 eV without RPBE)", "signs": "differ, but only by RPBE's"}, "clean": {"rev-vdW-DF2": -3.81, "r²SCAN+rVV10": -4.45, "optB88-vdW": -3.62, "RPBE": -1.06}}, "rise_of_the_top_from_the_clean_face_eV": {"rev-vdW-DF2": 1.95, "r²SCAN+rVV10": 2.01, "optB88-vdW": 1.88, "RPBE": 3.0, "range": "1.12 eV, 51% of their mean size (0.13 eV without RPBE)", "signs": "agree"}, "entrance": "PET-MAD pressed the molecule through the layer onto the slab and lifted it off in several ways, and DFT relaxed only the highest point of the lowest one or two, with the height of its centre held and springs that keep its bonds from stretching far, which can raise it. A point whose layer then moved by over 0.8 Å is passed over, so the easiest way in may be lower. It lay 5.2 Å from the slab, and at -0.23 eV against the free molecule in rev-vdW-DF2. So no clear barrier over the gas was seen, but the potential may hide one further in. The layer moved by up to 0.4 Å in that relaxation, so a point further in may lie higher.", "rates": {"about": "By transition-state theory, at kT/h over the highest in free energy of the top and the two sides, with no tunnelling, diffusion or count of equivalent paths. Where two fragments meet, a constant is per site, and is to be multiplied by both coverages. The adsorbate's atoms vibrate harmonically on a rigid slab, with imaginary modes and those under 50 cm⁻¹ raised to that, which understates the entropy of what is loosely bound. They leave out the layer's own vibrations and the entropy of its arrangements. The products apart have no energy here, so no rise to them is counted.", "°C": [200, 300, 400], "forward": {"rev-vdW-DF2_zero_point_change_to_the_top_eV": -0.1, "rev-vdW-DF2_prefactor_over_the_top_at_300_°C_per_s": "7.6e+12", "log10_rate_constant_per_s": {"rev-vdW-DF2": [10.8, 11.2, 11.5], "r²SCAN+rVV10": [10.2, 10.7, 11.1], "optB88-vdW": [10.8, 11.2, 11.5], "RPBE": [12.1, 12.3, 12.4], "range": [1.9, 1.6, 1.3], "range_without_RPBE": [0.6, 0.5, 0.4]}}, "from_the_gas": {"about": "Of an ideal gas that is trapped at every collision, and then either leaves or takes this step, on 15 sites a nm². It assumes a free way to where the path begins, which may be a ready hole in the layer, so the real chance may be orders of magnitude lower.", "collisions_per_site_and_s_at_10_Pa": [5400.0, 4900.0, 4500.0], "log10_chance_per_collision_if_the_way_in_is_free": {"rev-vdW-DF2": [0.0, 0.0, 0.0], "r²SCAN+rVV10": [0.0, 0.0, 0.0], "optB88-vdW": [0.0, 0.0, 0.0], "RPBE": [-25.0, -21.7, -19.3], "range": [25.0, 21.7, 19.3], "range_without_RPBE": [0.0, 0.0, 0.0]}}}, "in_rev-vdW-DF2": {"apart": {"Rh(CH2CHCH2)3*": "Rh to 5 Rh; C to 1 Rh (×4); C to 2 Rh (×2); H to 1 Rh"}, "along_the_path": {"before": {"eV_against_the_top_on_the_structures_mesh": -0.06, "parting_C10–H12_Å": 1.2, "bonded": "Rh to 5 Rh; C to 1 Rh (×5); C to 2 Rh; H to 1 Rh"}, "top": {"eV_against_the_top_on_the_structures_mesh": 0.0, "parting_C10–H12_Å": 1.47, "bonded": "Rh to 5 Rh; C to 1 Rh (×5); C to 2 Rh; H to 1 Rh"}, "after": {"eV_against_the_top_on_the_structures_mesh": -0.49, "parting_C10–H12_Å": 2.52, "bonded": "Rh to 5 Rh; C to 1 Rh (×5); C to 2 Rh; H to 3 Rh"}}, "at_the_top": {"bonds_to_the_slab_Å": {"Rh1–Rh(s)": [2.63, 2.67, 2.78, 2.83, 2.95], "C2–Rh(s)": [2.11], "C5–Rh(s)": [2.42, 2.52], "C10–Rh(s)": [2.08], "H12–Rh(s)": [1.63], "C15–Rh(s)": [2.12], "C18–Rh(s)": [2.17], "C21–Rh(s)": [2.19]}, "own_bonds_Å": {"C2–C5": 1.44, "Rh1–C7": 2.16, "C5–C7": 1.44, "Rh1–C10": 2.29, "Rh1–C13": 2.27, "C10–C13": 1.41, "C13–C15": 1.5, "C18–C21": 1.43, "Rh1–C23": 2.16, "C21–C23": 1.47}, "bader_charge_e": -0.41, "bader_charges_e": {"Rh1": 0.3, "C2": -0.1, "C5": -0.11, "C7": -0.08, "C10": -0.21, "C13": -0.05, "C15": -0.13, "C18": -0.14, "C21": -0.07, "C23": -0.09}, "work_function_eV": {"the_layer_alone": 4.29, "with_it": 4.09}, "wavenumbers_cm-1": "698i 74 103 107 128 151 156 176 186 196 221 234 265 277 309 328 355 368 384 387 418 458 473 483 528 536 643 649 682 708 759 788 849 879 890 893 904 933 943 954 959 970 1007 1014 1044 1083 1138 1139 1169 1183 1186 1220 1320 1334 1344 1378 1390 1409 1427 1443 1820 2766 2848 2867 2936 2953 2961 2976 2986 2989 3011 3025 3054 3069 3078", "to_the_nearest_spectators_Å": ["H22–H(l) 2.05", "H9–H(l) 2.05", "H17–H(l) 2.10"], "structure_Å": "Rh1 0.00 0.00 0.89; C2 -3.18 0.72 2.09; H3 -2.79 1.54 2.69; H4 -4.27 0.61 2.13; C5 -2.40 -0.49 2.08; H6 -2.98 -1.42 1.88; C7 -1.09 -0.63 2.65; H8 -0.84 0.06 3.46; H9 -0.78 -1.65 2.87; C10 1.35 -1.83 1.14; H11 0.60 -2.55 1.47; H12 2.44 -2.77 0.83; C13 1.80 -0.80 2.01; H14 1.40 -0.77 3.03; C15 3.18 -0.24 1.87; H16 3.26 0.74 2.35; H17 3.87 -0.92 2.42; C18 0.93 4.22 1.32; H19 1.78 4.26 2.00; H20 0.36 5.17 1.27; C21 0.16 3.02 1.24; H22 -0.90 3.16 0.97; C23 0.43 1.80 2.00; H24 -0.29 1.73 2.84; H25 1.45 1.76 2.39; Rh(s) -0.48 1.46 -1.44; Rh(s) 0.05 -1.18 -1.51; Rh(s) 1.93 0.63 -0.78; Rh(s) -2.13 -1.61 -0.05; Rh(s) -2.65 1.00 0.07; Rh(s) 2.39 -2.08 -0.65; Rh(s) 4.22 -0.28 0.03; Rh(s) 1.31 3.26 -0.60; H(l) -2.26 3.76 2.38; H(l) -1.97 -3.30 2.57; H(l) 5.82 -1.69 2.28"}}, "notes": ["In RPBE the reactant lies above the free molecule at this structure, so barriers and rates from that state mean little there."], "doubts": ["Some of these results are doubtful; see the notes after them."], "notes_on_the_results": {"doubts": ["In rev-vdW-DF2 2 of 4 starts of Rh(CH2CHCH2)3* on the clean face didn't stay as they were. The lowest of those became Rh(CH2CHCH2)2* + CH2CHCH2*, 0.73 eV below the given state, which may be short-lived.", "On PET-MAD 13 of 112 starts of Rh(CH2CHCH2)3* on the clean face broke up, so it may split as it lands. Its state is only the lowest that stayed whole."]}, "run_times": ["a search for a fragment's layers with the learned potential PET-MAD (216 atoms): 11,763 s on 16 vCPUs (Intel Xeon).", "anneals by molecular dynamics, and relaxations with a learned potential, and not DFT (152 atoms): 54 s on one shared H100.", "relaxations with a learned potential, and not DFT (152 atoms): 4 s on one shared H100.", "rev-vdW-DF2 relaxation of a slab in our DFT code, 4 runs (152 atoms): 346 to 1,106 s each on 16 vCPUs (AMD EPYC).", "rev-vdW-DF2 single point on a slab in our DFT code, with a search for lower electronic states, 4 runs (152 to 177 atoms): 138 to 1,342 s each on 16 vCPUs (AMD EPYC, Intel Xeon).", "a search for a fragment's poses with the learned potential PET-MAD (145 atoms): 4,305 s on 16 vCPUs (Intel Xeon).", "a search for a step's saddles with the learned potential PET-MAD, 2 runs (145 to 177 atoms): 2,039 to 3,057 s each on 16 vCPUs (AMD EPYC, Intel Xeon).", "a search for a fragment's poses among spectators with the learned potential PET-MAD (177 atoms): 1,930 s on 16 vCPUs (AMD EPYC).", "rev-vdW-DF2 search for a saddle and its ends in our DFT code, with the learned potential PET-MAD choosing the steps (177 atoms): 3,770 s on 16 vCPUs (Intel Xeon).", "r²SCAN+rVV10 single point on a slab in our DFT code, with a search for lower electronic states, 2 runs (152 to 177 atoms): 384 to 408 s each on 16 vCPUs (Intel Xeon).", "optB88-vdW single point on a slab in our DFT code, with a search for lower electronic states, 2 runs (152 to 177 atoms): 117 to 297 s each on 16 vCPUs (AMD EPYC, Intel Xeon).", "RPBE single point on a slab in our DFT code, with a search for lower electronic states, 2 runs (152 to 177 atoms): 153 to 165 s each on 16 vCPUs (Intel Xeon).", "rev-vdW-DF2 force constants of an adsorbate by finite differences in our DFT code, 5 runs (177 atoms): 1,478 to 4,509 s each on 16 vCPUs (AMD EPYC, Intel Xeon)."]}